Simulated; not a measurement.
{"material": "amorphous Hf₆₃Ti₂₇Ta₁₀ oxide", "nominal_atomic_percent": {"Hf": 20.66, "O": 67.21, "Ta": 3.28, "Ti": 8.85}, "how_its_cells_were_made": "The learned potential PET-MAD-S 1.6 cooled 6 melts of about 100 atoms (starting temperature 3900 to 4400 K) at 85 to 97 K/ps, with its pressure corrected to DFT's, to 45% of their starting temperature, and then to 300 K in a few ps. VASP, in r²SCAN+rVV10 without spin, then relaxed each glass's atoms and volume at 0 K. Springs kept the hot anions from pairing. So fast a quench leaves more disorder than a real glass has, and the composition may really crystallise or unmix.", "cell": "Number 2 of 6. One cell's values scatter about the glass's.", "atoms_in_the_cell": {"Hf": 21, "O": 65, "Ta": 2, "Ti": 9}, "structure": {"method": "A learned potential's quench, last relaxed in r²SCAN+rVV10 by our DFT code.", "cubic_cell_side_angstrom": 10.63, "positions_angstrom": {"Hf": [[4.23, 4.77, 2.96], [6.86, 1.3, 6.55], [7.31, 5.41, 2.37], [3.13, 8.09, 1.33], [8.69, 0.45, 0.69], [2.0, 6.21, 6.78], [0.53, 8.91, 5.71], [8.49, 4.21, 10.11], [6.55, 7.84, 0.22], [8.75, 9.06, 8.12], [10.44, 3.21, 2.17], [9.82, 1.21, 5.3], [4.95, 4.63, 10.33], [2.57, 2.42, 0.37], [5.27, 0.99, 10.14], [2.39, 0.88, 7.61], [6.91, 1.68, 2.93], [1.53, 8.75, 9.5], [3.86, 10.4, 4.79], [10.15, 1.6, 8.56], [0.96, 6.64, 3.05]], "O": [[6.21, 3.58, 2.9], [6.59, 3.66, 10.53], [1.12, 4.55, 6.1], [8.75, 1.79, 7.07], [3.85, 0.02, 8.72], [3.69, 6.12, 5.84], [8.41, 5.7, 4.12], [0.57, 4.79, 3.07], [4.08, 2.79, 9.53], [7.83, 1.33, 4.74], [8.41, 8.81, 0.5], [7.7, 5.02, 8.44], [3.27, 7.94, 10.03], [9.44, 8.37, 4.28], [1.05, 3.91, 0.56], [1.05, 7.41, 0.59], [7.41, 7.74, 8.79], [2.93, 6.34, 2.48], [4.4, 8.57, 4.26], [10.12, 5.56, 10.0], [5.47, 0.28, 3.59], [5.02, 4.79, 8.14], [10.11, 10.01, 1.81], [5.57, 6.01, 3.93], [5.91, 9.65, 9.77], [6.8, 8.38, 4.83], [3.15, 2.56, 6.71], [1.07, 7.03, 5.05], [5.48, 6.54, 9.72], [6.05, 1.81, 8.37], [7.6, 10.08, 2.7], [7.21, 7.63, 2.4], [7.09, 9.98, 7.29], [6.71, 6.34, 6.26], [5.07, 8.68, 1.59], [1.84, 8.68, 3.01], [0.28, 10.45, 4.28], [0.99, 10.6, 8.76], [1.52, 2.38, 9.16], [4.94, 0.25, 6.39], [2.04, 9.81, 0.78], [3.05, 3.69, 4.15], [3.67, 3.91, 1.19], [8.88, 1.74, 2.38], [6.78, 1.06, 0.89], [8.94, 0.09, 9.31], [0.7, 1.76, 6.63], [9.36, 7.53, 6.71], [2.66, 0.7, 3.54], [9.97, 3.65, 8.54], [8.8, 4.24, 1.61], [10.2, 8.25, 9.34], [4.95, 8.05, 7.17], [2.06, 5.36, 8.61], [5.48, 5.73, 1.42], [0.22, 2.55, 4.2], [2.27, 10.13, 6.09], [7.92, 6.21, 0.41], [3.92, 1.09, 0.9], [9.83, 10.08, 6.63], [1.06, 1.59, 1.58], [9.8, 7.09, 2.11], [9.37, 2.22, 10.47], [5.81, 2.95, 6.09], [1.49, 8.05, 7.48]], "Ta": [[1.31, 10.5, 2.51], [8.22, 7.13, 5.26]], "Ti": [[0.83, 4.31, 9.39], [9.83, 7.15, 0.18], [6.47, 6.2, 8.13], [8.89, 8.71, 2.5], [5.34, 9.58, 7.92], [1.74, 3.14, 5.3], [4.8, 3.1, 7.54], [5.12, 7.09, 5.35], [6.06, 9.07, 3.18]]}}, "density": {"method": "The volume that VASP's r²SCAN+rVV10 gave after the learned potential's quench.", "known_error": "It was 4% from the measured density (root mean square) in 45 oxide glasses and dense films.", "g_per_cm3": 7.71}, "thermal_conductivity": {"method": "Calculated by the harmonic theory of Allen and Feldman, in r²SCAN+rVV10 without spin, by our plane-wave PAW DFT code. That relaxed the cell's atoms again at its volume, to 0.003 eV/Å, and found its force constants by perturbation theory, at 500 eV and Γ. They were interpolated to 4×4×4 wavevectors, with the long-ranged forces of the Born charges. A mode's diffusivity sums its couplings to the others by the heat flux, and we gave that sum's delta function a Gaussian's standard deviation of 1.2 meV, which is four spacings of the lower half of the modes. The modes have Bose–Einstein statistics, and the structure is frozen at every temperature. Anharmonicity, the long free paths of sound waves, any electrons' heat and a film's interfaces are left out.", "known_error": "It usually reads low, and it failed its check on films. For about 55 bulk oxide glasses at room temperature, it gave a median 0.8 of the measured value, and 0.65 to 1.1 for eight in ten. About a quarter of those were measured as diffusivities, which we multiplied by our own heat capacities. For 19 oxide and nitride films the median was 0.8 too, but that range was 0.5 to 1.6, and it predicted the changes between one laboratory's films no better than assuming none. In–Zn and In–Ga–Zn oxides read 0.45 to 0.75, and no oxide of Hf or Zr could be checked. Other temperatures are nearly unchecked, and the cold values can be much lower still, as Si₃N₄'s was at 100 K.", "at_300_k_w_per_m_k": 0.779, "along_x_y_and_z_at_300_k_w_per_m_k": [0.788, 0.731, 0.818], "by_temperature_w_per_m_k": {"100 K": 0.362, "150 K": 0.511, "200 K": 0.628, "250 K": 0.715, "300 K": 0.779, "400 K": 0.86, "500 K": 0.906, "600 K": 0.935}}, "dielectric_response": {"method": "Perturbation theory in r²SCAN+rVV10 by our DFT code, on a shifted 2×2×2 mesh, with the ions' part from the harmonic modes at Γ. One soft mode can dominate that part in a cell.", "known_error": "These weren't themselves checked against measurements. In 356 oxide cells both constants were a median 2% above those of a method in VASP, whose static constant erred by about 25% against measured oxides. That one was 1.6 to 1.8 times too high for five of nine films with much La or Zr, and only 0.4 to 0.6 of the four highest measured constants, those of Nb₂O₅, SrTa₂O₆, LaLuO₃ and a bismuth borate.", "electronic_dielectric_constant": 4.52, "static_dielectric_constant": 19.6, "mean_born_charges_e": {"Hf": 5.13, "O": -2.49, "Ta": 5.99, "Ti": 4.68}}, "run_times": ["r²SCAN+rVV10 relaxation, perturbation theory with a field and Allen–Feldman sums in our DFT code (97 atoms): 694 s on 16 vCPUs (AMD EPYC)."]}